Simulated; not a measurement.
{"formula": "YAl3N4", "space_group": "Cm", "property": "a dopant's or impurity's charge states, levels and formation energy", "of": {"defect": "Sr on Al's site", "site": ["Al", "2a", 0.2359, 0, 0.8852]}, "series": ["Guests on Al's site in YAl3N4 (Cm)", "Sr on Al's site in different crystals"], "results": {"r²SCAN": {"method": {"name": "r²SCAN supercell at one k-point, searched from several starting structures in PBEsol, corrected for its size, and set against HSE06's band edges, with the energies of the states that are stable or nearly so from a larger supercell of 144 atoms", "program": "VASP 6.6.1 for the supercells and the alignment of the band edges, and our DFT code for the host's permittivities, gap in HSE06 and competing phases, with our own scripts for the search, the relaxations and the size correction", "known_error": "As it's run here, 23 levels of single acceptors were 0.20 eV from measured ones on average, or 48% of their mean depth, and mostly too deep. It gave no value for 1 more, which may be the harder ones. The tests of the method as it's run here weren't blind: the calculation, and our rules for which values count, were refined after results on those cases had been seen, though nothing was fitted to them. With earlier builds and no larger supercell, a blind test missed our pass mark on 15 acceptors, whose depths were 0.20 eV from measured ones on average (75% of the mean depth), and mostly too large. Localised holes have come out as much as 0.8 eV too deep, which for Zn in Ga₂O₃ was 108% of the measured depth. Formation energies were checked only for 8 interstitial 3d metals in Si, and were 0.43 eV (16%) from measured ones on average, and mostly too low.", "formation_energies": "They are VASP's, all shifted by under 0.01 eV, which is our DFT code's difference from it on single points at a charge of −1, each with its own elements. That is because VASP's PAW files here are lighter."}, "values": {"host_band_gap_in_HSE06_eV": 3.71, "stable_charges": [0, -1], "further_charges_may_be_stable": true, "transition_levels": [{"charges": "0/-1", "rests_on": "the carrier's orbital in the distorted cell without it, which avoids self-interaction", "above_valence_band_eV": 0.67, "below_conduction_band_eV": 3.04, "kind": "hole localised at the defect"}], "formation_energy_with_fermi_level_at_valence_band_top_eV": {"0": 1.84, "-1": 2.51}, "formation_energy_with_fermi_level_in_mid_gap_eV": 0.66, "growth_for_these_energies": {"favours_the_defect": "most", "chemical_potentials_from_elements_at_0_K_eV": {"Sr": -0.75, "Al": -2.23}, "in_equilibrium_with": ["the phases into which the crystal would decompose, in its place", "N₂ gas at 1000 K and 1 bar", "solid Sr₃Al₃N₅ from the Materials Project", "solid AlN from the Materials Project"]}, "unpaired_electrons": {"0": 1, "-1": 0}}, "bader_charges": {"method": "Bader's partition of r²SCAN's density in our DFT code, on VASP's structures and spins, in units of e. They are usually much smaller than formal charges.", "by_the_cell's_charge": {"−1": {"guest": 1.42, "atom_that_it_replaces": 2.47, "nearest_neighbours": [{"element": "N", "count": 4, "mean_charge": -2.3, "in_the_perfect_crystal": -2.39}]}}}, "second_code": {"method": "Our DFT code repeated the stable states in r²SCAN as single points on VASP's structures and spins, with its own PAW files and its own energies of the elements. It then searched each for a lower electronic state, with the spin free and the atoms held. The structures, the band edges, any change in a larger supercell and any hydrogen-like estimate are taken from the first calculation, so those aren't checked. For a localised carrier only the closed shell at its structure was repeated, since its energy is taken from that.", "levels_above_valence_band": {"(0/−1)": {"VASP_eV": 0.67, "dft_eV": 0.65, "difference_as_percent_of_the_gap": -0.5}}, "formation_energy_from_the_elements_in_mid_gap": {"VASP_eV": 2.14, "dft_eV": 2.14, "difference_as_percent": 0.0}, "search_by_charge": {"−1": "It found no state more than 0.05 eV lower."}}}, "HSE06": {"method": {"name": "HSE06 supercell at one k-point, with the atoms relaxed from where r²SCAN left them after a search in PBEsol, and corrected for its size, with r²SCAN's changes of energy in a larger supercell of 144 atoms", "program": "Our DFT code, after the semilocal runs in VASP 6.6.1, with our own scripts for the search, the relaxations and the size correction", "known_error": "As it's run here, 22 levels of single acceptors were 0.12 eV from measured ones on average, or 29% of their mean depth. It gave no value for 2 more, which may be the harder ones. The tests of the method as it's run here weren't blind: the calculation, and our rules for which values count, were refined after results on those cases had been seen, though nothing was fitted to them. It usually binds a localised hole less deeply than the study in r²SCAN does."}, "values": {"host_band_gap_eV": 3.73, "stable_charges": [1, 0, -1], "further_charges_may_be_stable": true, "transition_levels": [{"charges": "+1/0", "above_valence_band_eV": 0.06, "below_conduction_band_eV": 3.67}, {"charges": "0/-1", "above_valence_band_eV": 0.48, "below_conduction_band_eV": 3.25}]}}, "DD-RSH-CAM": {"method": {"name": "DD-RSH-CAM supercell at one k-point, with the atoms relaxed from where r²SCAN left them after a search in PBEsol, and corrected for its size, with r²SCAN's changes of energy in a larger supercell of 144 atoms", "program": "Our DFT code, after the semilocal runs in VASP 6.6.1, with our own scripts for the search, the relaxations and the size correction", "known_error": "As it's run here, 20 levels of single acceptors were 0.53 eV from measured ones on average, or 122% of their mean depth, and mostly too deep. We count that as a miss. It gave no value for 4 more, which may be the harder ones. The tests of the method as it's run here weren't blind: the calculation, and our rules for which values count, were refined after results on those cases had been seen, though nothing was fitted to them. Localised holes have come out over 1 eV too deep, which for Li in MgO is over 150% of the measured depth."}, "values": {"host_band_gap_eV": 4.26, "stable_charges": [1, 0, -1], "further_charges_may_be_stable": true, "transition_levels": [{"charges": "+1/0", "above_valence_band_eV": 0.74, "below_conduction_band_eV": 3.52}, {"charges": "0/-1", "above_valence_band_eV": 1.04, "below_conduction_band_eV": 3.22}]}}}, "formation_energy_from_the_elements_in_mid_gap": {"about": "The guest comes from its element at 0 K, and any atom that it replaces returns to its own, so no compound limits their chemical potentials. The Fermi level is in the middle of HSE06's gap, and each method has its own lowest charge there. The elements have r²SCAN's structures and magnetic orders in each method, but for weak moments and moves worth under 0.05 eV, and any change that r²SCAN found in a larger supercell is added in each. Unless it's noted otherwise, the r²SCAN and rev-vdW-DF2 values are VASP's, shifted by our DFT code's difference from it on single points in r²SCAN. The HSE06 value comes from the same code and supercells as its levels, with no dispersion forces. The rev-vdW-DF2 value comes from single points in VASP on r²SCAN's structures and spins, at each charge within 0.5 eV of the lowest in r²SCAN. HSE06's and rev-vdW-DF2's formation energies haven't been checked against measurements.", "r²SCAN": {"program": "VASP, shifted towards our DFT code", "charge": -1, "energy_eV": 2.14}, "HSE06": {"program": "our DFT code", "charge": -1, "energy_eV": 2.17, "by_charge_with_fermi_level_at_valence_band_top_eV": {"+1": 3.49, "0": 3.55, "−1": 4.04}}, "rev-vdW-DF2": {"program": "VASP, shifted towards our DFT code", "charge": -1, "energy_eV": 2.08}, "agreement": {"on_the_sign": "they agree", "spread_eV": 0.09, "spread_as_percent_of_the_mean_size": 4}}, "explaining_quantities": {"about": "These are for the first supercell, and the charges that came out stable, except those whose energy is only an estimate. Each functional relaxes from the last one's structure, and stops once it's predicted to gain under 8 meV more (16 in r²SCAN, after its first step), so distances may be a few hundredths of an Å off its own minimum, or still the last one's. One k-point can split bonds that should be equal, by as much as 6% for a soft centre in a narrow gap, and so a splitting of that size doesn't show a real distortion. A guest's move off its site may be false too. Orbitals are Kohn–Sham ones at the supercell's one k-point, which misses the band edges, and count from that functional's own valence-band top with no correction for the cell's charge, so they aren't transition levels. The nearest atoms needn't all be bonded.", "host_band_edges_on_r²SCAN's_structure_with_the_mean_potentials_aligned": {"r²SCAN": {"valence_band_top_eV": 0.0, "conduction_band_bottom_eV": 2.99}, "HSE06": {"valence_band_top_eV": -0.67, "conduction_band_bottom_eV": 3.04}}, "host_static_permittivity_in_r²SCAN_principal_values": [9.7, 9.8, 11.6], "r²SCAN": {"moments_and_shares": "within VASP's atomic spheres", "nearest_atoms_of_the_replaced_atom_Å": {"N": [1.91, 1.93, 1.93, 2.06]}, "by_charge": {"0": {"nearest_atoms_Å": {"N": [2.38, 2.39, 2.53, 2.55]}, "guest_off_its_site_Å": 0.14, "largest_move_of_a_host_atom_Å": 0.75, "percent_of_the_trapped_carrier_on_the_guest": 1}, "-1": {"nearest_atoms_Å": {"N": [2.4, 2.4, 2.51, 2.51]}, "guest_off_its_site_Å": 0.06, "largest_move_of_a_host_atom_Å": 0.62, "the_cell's_moment_μB": 0, "highest_filled_orbital": {"eV": 0.12, "percent_on_the_guest": 2}, "lowest_empty_orbital": {"eV": 3.75, "percent_on_the_guest": 3}}}}, "HSE06": {"moments_and_shares": "Hirshfeld's and Voronoi's, in our DFT code", "nearest_atoms_of_the_replaced_atom_Å": {"N": [1.91, 1.93, 1.93, 2.07]}, "by_charge": {"+1": {"nearest_atoms_Å": {"N": [2.36, 2.36, 2.49, 2.51]}, "guest_off_its_site_Å": 0.35, "largest_move_of_a_host_atom_Å": 0.9, "the_cell's_moment_μB": 2, "moment_on_the_guest_μB": 0.07, "highest_filled_orbital": {"eV": 0.04, "percent_on_the_guest": 3}, "lowest_empty_orbital": {"eV": 0.83, "percent_on_the_guest": 5}}, "0": {"nearest_atoms_Å": {"N": [2.38, 2.39, 2.52, 2.54]}, "guest_off_its_site_Å": 0.13, "largest_move_of_a_host_atom_Å": 0.73, "the_cell's_moment_μB": 1, "moment_on_the_guest_μB": 0.0, "highest_filled_orbital": {"eV": -0.01, "percent_on_the_guest": 1}, "lowest_empty_orbital": {"eV": 1.16, "percent_on_the_guest": 0}}, "-1": {"nearest_atoms_Å": {"N": [2.38, 2.38, 2.5, 2.5]}, "guest_off_its_site_Å": 0.05, "largest_move_of_a_host_atom_Å": 0.61, "the_cell's_moment_μB": 0, "highest_filled_orbital": {"eV": 0.13, "percent_on_the_guest": 1}, "lowest_empty_orbital": {"eV": 4.53, "percent_on_the_guest": 2}}}}, "DD-RSH-CAM": {"moments_and_shares": "Hirshfeld's and Voronoi's, in our DFT code", "nearest_atoms_of_the_replaced_atom_Å": {"N": [1.91, 1.93, 1.93, 2.07]}, "by_charge": {"+1": {"nearest_atoms_Å": {"N": [2.34, 2.4, 2.48, 2.51]}, "guest_off_its_site_Å": 0.32, "largest_move_of_a_host_atom_Å": 0.91, "the_cell's_moment_μB": 2, "moment_on_the_guest_μB": 0.07, "highest_filled_orbital": {"eV": 0.0, "percent_on_the_guest": 0}, "lowest_empty_orbital": {"eV": 2.19, "percent_on_the_guest": 6}}, "0": {"nearest_atoms_Å": {"N": [2.37, 2.37, 2.5, 2.51]}, "guest_off_its_site_Å": 0.28, "largest_move_of_a_host_atom_Å": 0.91, "the_cell's_moment_μB": 1, "moment_on_the_guest_μB": 0.02, "highest_filled_orbital": {"eV": 0.16, "percent_on_the_guest": 3}, "lowest_empty_orbital": {"eV": 3.14, "percent_on_the_guest": 4}}, "-1": {"nearest_atoms_Å": {"N": [2.39, 2.39, 2.5, 2.51]}, "guest_off_its_site_Å": 0.05, "largest_move_of_a_host_atom_Å": 0.61, "the_cell's_moment_μB": 0, "highest_filled_orbital": {"eV": 0.13, "percent_on_the_guest": 2}, "lowest_empty_orbital": {"eV": 5.15, "percent_on_the_guest": 2}}}}}, "structure": {"host": {"relaxed_in": "r²SCAN", "relaxed_by": "our DFT code", "cell": {"a": 11.845, "b": 3.271, "c": 5.736, "beta": 118.34}, "sites": [["Y", "2a", 0, 0, 0], ["Al", "2a", 0.2359, 0, 0.8852], ["Al", "2a", 0.4979, 0, 0.4855], ["Al", "2a", 0.7508, 0, 0.414], ["N", "2a", 0.053, 0, 0.6809], ["N", "2a", 0.3036, 0, 0.2896], ["N", "2a", 0.5731, 0, 0.2669], ["N", "2a", 0.7878, 0, 0.784]], "starting_structure": "an ordered model of a disordered alloy, made by putting other elements into a structure from the Materials Project or the Crystallography Open Database and relaxing it with the learned potential PET-OMat"}, "defect_in_r²SCAN": {"supercell_vectors_Å": [[0.0, -9.812, 0.0], [9.133, 0.0, 5.029], [-8.634, -4.906, 5.067]], "the_16_nearest_atoms_from_the_guest_by_charge_Å": {"0": [["N", 1.27, 1.97, -0.44], ["N", 1.29, -1.97, -0.45], ["N", -2.18, 0.0, -1.29], ["N", -0.23, 0.0, 2.54], ["Y", -3.12, 0.0, 0.71], ["Al", -1.83, -1.7, -2.03], ["Al", -1.83, 1.7, -2.03], ["Al", 1.61, 1.73, -2.26], ["Al", 1.61, -1.72, -2.27], ["Al", 0.11, -3.3, 0.07], ["Al", 0.11, 3.31, 0.06], ["N", -0.18, 1.65, -2.9], ["N", -0.17, -1.64, -2.91], ["Al", -1.18, 1.63, 2.87], ["Al", -1.19, -1.62, 2.87], ["Y", 3.04, -1.6, 0.76]], "-1": [["N", 1.23, -1.97, -0.6], ["N", 1.23, 1.97, -0.61], ["N", -0.25, 0.0, 2.49], ["N", -2.11, 0.0, -1.36], ["Y", -3.21, 0.01, 0.53], ["Al", -1.84, -1.67, -2.16], ["Al", -1.84, 1.67, -2.16], ["Al", 0.08, 3.31, -0.09], ["Al", 0.08, -3.31, -0.1], ["Al", 1.56, -1.72, -2.42], ["Al", 1.56, 1.72, -2.42], ["Al", -1.22, -1.61, 2.74], ["Al", -1.22, 1.61, 2.74], ["Al", 1.56, 0.0, 3.11], ["Y", 3.01, 1.67, 0.59], ["Y", 3.01, -1.67, 0.59]]}}}, "notes": {"on all the methods": ["Charges from +1 to −1 were calculated, in a supercell of 72 atoms whose images lie 9.8 Å apart. There, at one mean-value k-point, away from Γ, VASP relaxed 80 defect structures with PBEsol, and then, with r²SCAN, the best at each charge that the defect held. A relaxation stops, often at its first step in the second functional, once it is predicted to gain under 4 meV more in the first or 8 meV in the second (16 after its first step), and that gain is counted. One that runs out of steps may have up to 50 meV left. The size correction (after Kumagai and Oba) uses a static permittivity of 9.7 to 11.6 by axis. Of the structures in PBEsol, 20 began from random distortions on the reported site, at charges of +1, 0 and −1, and ten of these came to no usable end. Where PBEsol left other forms near the best there, the lowest few were relaxed in r²SCAN too. Last, two in PBEsol began from the best structure of a nearby charge. That stage found no clearly lower state that is counted. Each of three sites of Al had its own search through the charges. The numbers here are for the site Al1, on which the defect costs least in r²SCAN, to within 0.05 eV, at a charge of 0.", "The levels on the other sites are only for information, and are from r²SCAN's energies in the first supercell, counted from HSE06's valence-band top. On Al3 it costs 0.59 eV more in mid-gap, and has (+3/0) unsettled at 0.61 eV; (0/−1) at 1.01 eV. On Al2 it costs 1.04 eV more in mid-gap, and has (0/−1) at 0.77 eV. So a lower state on another site may have been missed.", "Only the nearest neighbours are listed, so longer bonds may be left out.", "An element's sites are numbered in the order in which the structure lists them.", "Every value leaves out spin–orbit coupling, which in r²SCAN hardly changes the host's gap.", "The host was relaxed with its symmetry kept. On a coarser k-mesh that both codes took, VASP's gap with the supercell's PAW files differs from our DFT code's in HSE06 by −0.021 eV (−0.6%), and in DD-RSH-CAM by −0.032 eV (−0.8%).", "DD-RSH-CAM's share of exact exchange comes from the electronic permittivity in r²SCAN, and wasn't made self-consistent. Fitted to the screening in the random-phase approximation on r²SCAN's bands, its inverse range is 1.39 Å⁻¹.", "The search can still miss a lower structure. In 91 settled defects of a random sample, twelve further random starting structures at each charge that they held lowered the least energy at some Fermi level by over 0.1 eV in 11, in r²SCAN's first supercell. The median of those falls was 0.4 eV (17% of the gap), and the largest 1.9 eV. Counting unstable charges too, 27 of 424 states fell by over 0.1 eV. This record's values include no such further random structures.", "To scale any error here, 0.1 eV is 2.7% of this crystal's gap in HSE06. The tests and other runs of ours that the methods' notes cite mostly used earlier builds of the programs."], "on r²SCAN": ["Aligned by the mean electrostatic potential, HSE06's valence-band top lies 0.67 eV below r²SCAN's, and its conduction-band bottom 0.05 eV above r²SCAN's, whose gap is 2.99 eV with the supercell's settings. Unless it is said below, a deep level stays put while those edges move, so its depth changes by that edge's shift.", "With r²SCAN, VASP also relaxed the states that are stable or nearly so in a larger supercell, of 144 atoms whose images lie 12.4 Å apart, and corrected them likewise. That changed their energies by +0.10 eV at 0, −0.02 eV at 0 with the hole trapped and −0.22 eV at −1. The results include those changes, while the structures are the first cell's. Any other charge takes the change of the nearest one that was repeated without a trapped carrier. Counting from the valence-band top, the first cell alone gave (0/−1) at 0.86 eV. A still larger cell might move (0/−1) and the formation energy by up to as much again, either way.", "At the level (0/−1) the hole is localised on and around one N (one with 2 Al and 2 Y neighbours). Its energy is taken from the orbital that it empties, in the distorted cell with that orbital filled, since r²SCAN would spread it out, and moves with the valence-band top from r²SCAN to HSE06. It isn't known whether the defect can turn positive, since no starting structure put a second hole into the first one's distortion.", "At a charge of −1, it has 4 N at 2.40 to 2.51 Å, where Al had 4 N at 1.91 to 2.06 Å. At a charge of 0 the defect has the localised hole. 37% of its orbital is on one N, with 26% in all on two Y and 8% on another N nearby. The first N's 2 bonds to Al, of 1.85 to 1.94 Å, lengthen by between 0.03 and 0.11 Å, and its 2 bonds to Y, of 2.13 Å, lengthen by 0.03 Å.", "These energies put the crystal 276 meV per atom above its competing phases of other formulas, so it is taken as level with them, which narrows the chemical potentials' range or fixes them.", "The following capture's numbers are only for information, and aren't settled, since the carrier is loosely trapped, and in an earlier test in GaN such a one's emission came out 0.8 eV too low, or 23% of its gap. At a charge of 0 the defect can capture an electron from the conduction-band bottom, which frees 3.04 eV. The atoms then move, by 2.4 amu^½ Å in mass-weighted distance, and give 0.36 eV to phonons, so the emission peaks at 2.68 eV. That relaxation includes its change of −0.09 eV from the first supercell to the larger one in r²SCAN, since that cell changed the two charges' energies unequally. Of the first supercell's 0.45 eV, 0.18 eV is the correction for the cell's size, mostly for the ions' polarisation beyond it. The motion and its forces are only those within the cell. By the forces that set off that motion, the phonons' mean energy is 65 meV, and so the Huang–Rhys factor is 5.5. That makes the band 0.36 eV wide at half its height in the cold, and 0.39 eV at 300 K. The two states' parabolas cross 5.1 eV up, which is the classical barrier to capture without light. Any error in HSE06's gap passes into these energies.", "At a charge of +1, r²SCAN's own state would be stable. It is left out, since this method can't put a further hole's energy on the same footing as the trapped first one's, so the defect may well turn positive.", "These further numbers aren't settled. A state at a charge of +1 isn't counted, since this method can't put a further, loosely held hole on the same footing as the trapped first one. If it is counted, then by r²SCAN's own states, at +1, 0 and −1, without the trapped one, (+1/−1) lies 0.49 eV above the valence-band top.", "By this method a hole also traps itself in the perfect crystal, by perhaps 0.18 eV, so no more than the rest of its depth binds it to the defect.", "N₂ is taken as no richer than at 1000 K and 1 bar, and all else is at 0 K. With the Fermi level less than 1.20 eV below the conduction-band bottom its energy is below zero, so it would form until it had pushed the Fermi level back. No growth is in equilibrium with so unstable a crystal. ", "The supercell's shape and volume were held, and the strain around this Sr reaches its images, so the formation energies may be too high or too low.", "In GaN, two holes that spread as far over their neighbours as this one still came out about 0.2 eV too deep, or 6% of its gap, in the larger supercell. HSE06 often makes so wide a gap too narrow, by a few tenths of an eV or, in the widest, by over 2 eV, so levels may lie further from one edge or both than is given, and one just inside the true gap may be missed. The edges' error also passes into the formation energies of charged states, and of those with a shallow or localised carrier.", "The chemical potentials rest on energies at 0 K in r²SCAN, by our DFT code, of the elements, the host and any competing phases, each relaxed within its symmetry and searched for lower magnetic states in small cells. Those phases were picked from lists of known and predicted crystals by earlier calculations and learned potentials' estimates, so one may have been missed. Unmeasured cells that seem to be only the host with a little of the guest weren't counted.", "The potentials depend on a compound of which our lists have no measured structure. If it isn't really so stable, the defect would usually cost less."], "on HSE06": ["Our DFT code then relaxed the perfect cell and four of the defect's structures in HSE06, on the same lattice. The perfect cell's atoms moved by up to 0.01 Å, which gained 0.02 eV, and the defect's structures were given the same moves beforehand. The valence-band top and the gap of 3.73 eV are HSE06's by our DFT code for the crystal's own cell, whose atoms were relaxed likewise, but on a k-mesh and with its symmetry kept. That widened the gap by 0.02 eV.", "At each structure's end our DFT code searched for a lower electronic state, with the net spin free. The atoms were held in that search, so it can miss a state that is lower only once they have moved. For the states that count it found none more than 0.03 eV lower.", "With r²SCAN, VASP also relaxed the states that are stable or nearly so in a larger supercell, of 144 atoms whose images lie 12.4 Å apart, and corrected them likewise. That changed their energies by −0.02 eV at 0 and −0.22 eV at −1. HSE06 wasn't run in that cell, and its energies at those charges are given the same changes. A still larger cell might move a level by up to as much again, either way. Any other charge takes the change of the nearest one that was repeated without a trapped carrier. Where its own hole is spread and not trapped, that state takes the change of the one without it.", "Counting from the valence-band top, the study from r²SCAN's energies, in HSE06's gap of 3.71 eV on r²SCAN's structure, has (0/−1) at 0.67 eV. That study's energy at a charge of 0 isn't plain r²SCAN's, whose self-interaction tends to spread a carrier. The trapped hole's energy is taken from its orbital, as calculated in the same structure without that carrier.", "At a charge of −1, it has 4 N at 2.38 to 2.50 Å, where Al had 4 N at 1.91 to 2.07 Å. At a charge of 0, with one unpaired electron and 56% of the atoms' spin on one N, it has 4 N at 2.38 to 2.54 Å, where Al had 4 N at 1.91 to 2.07 Å, and one N atom has moved 0.7 Å away from the defect's site. At a charge of +1, with two unpaired electrons and 65% of the atoms' spin on three N, it has 4 N at 2.36 to 2.51 Å, where Al had 4 N at 1.91 to 2.07 Å, and lies 0.3 Å off the site, and one Al atom has moved 0.9 Å away from the defect's site.", "The defect's own relaxation in HSE06 gained 0.02 eV at +1, 0.02 eV at 0 and 0.01 eV at −1. With self-interaction taken out, the study in r²SCAN traps a hole 0.67 eV from the valence-band top, at a charge of 0. Methods can differ by half an eV or more on such a carrier, even on one structure.", "Of that relaxation, 0.16 eV is the correction for the cell's size, mostly for the ions' polarisation beyond it. The motion and its forces are only those within the cell. By the forces that set off that motion, the phonons' mean energy is 65 meV, and so the Huang–Rhys factor is 9.2. That makes the band 0.46 eV wide at half its height in the cold, and 0.50 eV at 300 K. The two states' parabolas cross 2.9 eV up, which is the classical barrier to capture without light. Any error in HSE06's gap passes into these energies. Stiff modes rule the phonons' mean energy, so the Huang–Rhys factor is a lower bound. This hybrid's light, as it's calculated here, wasn't checked against measurement.", "No starting structure put a second hole into the first one's distortion, so a state with two may lie lower than any here, which would deepen its level or add one.", "The level (+1/0) lies so near the valence-band top that the charge +1 may not be stable. HSE06 often makes so wide a gap too narrow, by a few tenths of an eV or, in the widest, by over 2 eV, so levels may lie further from one edge or both than is given, and one just inside the true gap may be missed.", "The search can miss holes that are trapped on separate anions, and the hybrid was given a further start for them only where its notes say so, on one choice of atoms. So a state with several holes may lie lower than any here, by some tenths of an eV or more, which would move or add levels on the valence band's side."], "on DD-RSH-CAM": ["Our DFT code then relaxed the perfect cell and four of the defect's structures in DD-RSH-CAM, on the same lattice. The perfect cell's atoms moved by up to 0.01 Å, which gained 0.03 eV, and the defect's structures were given the same moves beforehand. The valence-band top and the gap of 4.26 eV are DD-RSH-CAM's by our DFT code for the crystal's own cell, whose atoms were relaxed likewise, but on a k-mesh and with its symmetry kept. That widened the gap by 0.04 eV. DD-RSH-CAM's share of exact exchange falls from 100% at short range to 20% at long range, which is the inverse of the crystal's electronic permittivity, and is half way between at 0.3 Å.", "At each structure's end our DFT code searched for a lower electronic state, with the net spin free. The atoms were held in that search, so it can miss a state that is lower only once they have moved. For the states that count it found none more than 0.03 eV lower.", "With r²SCAN, VASP also relaxed the states that are stable or nearly so in a larger supercell, of 144 atoms whose images lie 12.4 Å apart, and corrected them likewise. That changed their energies by −0.02 eV at 0 and −0.22 eV at −1. DD-RSH-CAM wasn't run in that cell, and its energies at those charges are given the same changes. A still larger cell might move a level by up to as much again, either way. Any other charge takes the change of the nearest one that was repeated without a trapped carrier. Where its own hole is spread and not trapped, that state takes the change of the one without it.", "Counting from the valence-band top, the study from r²SCAN's energies, in HSE06's gap of 3.7 eV, has (0/−1) at 0.67 eV. That puts (0/−1) 3.04 eV below HSE06's conduction-band bottom. That study's energy at a charge of 0 isn't plain r²SCAN's, whose self-interaction tends to spread a carrier. The trapped hole's energy is taken from its orbital, as calculated in the same structure without that carrier.", "At a charge of −1, it has 4 N at 2.39 to 2.51 Å, where Al had 4 N at 1.91 to 2.07 Å. At a charge of 0, with one unpaired electron and 72% of the atoms' spin on one N, it has 4 N at 2.37 to 2.51 Å, where Al had 4 N at 1.91 to 2.07 Å, and lies 0.3 Å off the site, and one Al atom has moved 0.9 Å away from the defect's site. At a charge of +1, with two unpaired electrons and 70% of the atoms' spin on two N, it has 4 N at 2.34 to 2.51 Å, where Al had 4 N at 1.91 to 2.07 Å, and lies 0.3 Å off the site, and one Al atom has moved 0.9 Å away from the defect's site.", "The defect's own relaxation in DD-RSH-CAM gained 0.20 eV at +1, 0.03 eV at 0 and 0.02 eV at −1. With self-interaction taken out, the study in r²SCAN traps a hole 0.67 eV from the valence-band top, at a charge of 0. Methods can differ by half an eV or more on such a carrier, even on one structure.", "Of that relaxation, 0.24 eV is the correction for the cell's size, mostly for the ions' polarisation beyond it. The motion and its forces are only those within the cell. By the forces that set off that motion, the phonons' mean energy is 43 meV, and so the Huang–Rhys factor is 38. That makes the band 0.62 eV wide at half its height in the cold, and 0.76 eV at 300 K. The two states' parabolas cross 0.39 eV up, which is the classical barrier to capture without light. Any error in DD-RSH-CAM's gap passes into these energies. Stiff modes rule the phonons' mean energy, so the Huang–Rhys factor is a lower bound. This hybrid's light, as it's calculated here, wasn't checked against measurement.", "No starting structure put a second hole into the first one's distortion, so a state with two may lie lower than any here, which would deepen its level or add one.", "The search can miss holes that are trapped on separate anions, and the hybrid was given a further start for them only where its notes say so, on one choice of atoms. So a state with several holes may lie lower than any here, by some tenths of an eV or more, which would move or add levels on the valence band's side."]}, "run_times": ["HSE06 single point, with a search for lower states, in our DFT code, 2 runs (72 atoms): 175 to 240 s each on 8 vCPUs (AMD EPYC, Intel Xeon).", "HSE06 relaxation, with a search for lower states, in our DFT code, 5 runs (72 atoms): 117 to 2,147 s each on 8 vCPUs (AMD EPYC, Intel Xeon).", "HSE06 band edges of the host in our DFT code (8 atoms): 15 s on 16 vCPUs (AMD EPYC).", "HSE06 relaxation of the host's own cell in our DFT code (8 atoms): 34 s on 8 vCPUs (AMD EPYC).", "HSE06 band edges of the host in our DFT code (8 atoms): 35 s on 8 vCPUs (Intel Xeon).", "DD-RSH-CAM single point, with a search for lower states, in our DFT code, 2 runs (72 atoms): 149 to 261 s each on 8 vCPUs (AMD EPYC).", "DD-RSH-CAM relaxation, with a search for lower states, in our DFT code, 5 runs (72 atoms): 179 to 2,054 s each on 8 vCPUs (AMD EPYC, Intel Xeon).", "DD-RSH-CAM band edges of the host in our DFT code (8 atoms): 25 s on 16 vCPUs (AMD EPYC).", "DD-RSH-CAM relaxation of the host's own cell in our DFT code (8 atoms): 42 s on 8 vCPUs (AMD EPYC).", "DD-RSH-CAM band edges of the host in our DFT code (8 atoms): 39 s on 8 vCPUs (AMD EPYC).", "HSE06 single point of a reference in our DFT code, 2 runs (1 atoms): 12 to 29 s each on 8 vCPUs (AMD EPYC).", "r²SCAN single point, with a search for lower states, in our DFT code, 3 runs (72 atoms): 27 to 82 s each on 8 vCPUs (AMD EPYC, Intel Xeon).", "r²SCAN single point of a reference in our DFT code, 2 runs (1 atoms): 3 to 7 s each on 8 vCPUs (AMD EPYC)."]}